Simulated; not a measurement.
{"formula": "GaHPo", "space_group": "Cm", "property": "refractive index and optical absorption", "method": {"name": "r²SCAN+rVV10 by independent particles, moved to HSE06's gap, without excitons, local fields, phonons or spin–orbit coupling", "program": "dft", "known_error": "In our test on PbTe, whose gap spin–orbit coupling nearly closes, this method falsely made it a solar cell of 28% efficiency."}, "notes": ["Local fields would lower the index and the absorption most for light polarised perpendicular to its layers. In our tests on four layered semiconductors, that index less the one within the layers was 0.2 to 0.6 too high, so a large birefringence may be half the real one, and a small one many times too small or of the wrong sign. If p, d or f levels of Po form a band edge, spin–orbit coupling mixes them, which can brighten a weak or forbidden transition, though not one that parity forbids.", "The onsets share the error of HSE06's gap. We have no test against measurement on compounds of Po or At, and in our tests on 56 of Tl, Pb or Bi, HSE06 without spin–orbit coupling missed the measured gap by 0.5 eV on average, and was usually too wide.", "The remaining notes are on the crystal's structure and ground state.", "Nearly all the compounds of Po from which the hull is built are copies of like elements' compounds, so a missing competing phase is likelier than usual.", "Without spin–orbit coupling, the gap in r²SCAN+rVV10 of a compound of Pb, Bi or Po can be far wider than the real one, as it is in PbTe and Bi₂Te₃.", "With spin–orbit coupling a gap in r²SCAN+rVV10 is usually too narrow, so it needn't be nearer the real one than the gap without."], "caution": "Some of these results are doubtful; see the notes after them.", "values": {"refractive_index_at_long_wavelengths": 2.88, "electronic_permittivity": 8.28, "refractive_index_at_589_nm": 3.3, "refractive_index_at_589_nm_by_polarisation": {"along c": 2.95, "along a": 3.46, "along b": 3.47}, "birefringence_at_long_wavelengths": 0.402, "birefringence_at_589_nm": 0.529, "abbe_number": null, "onset_of_direct_absorption_at_1_per_μm_eV": 1.72, "onset_above_band_gap_eV": 0.1, "onset_of_direct_absorption_at_10_per_μm_eV": 2.63, "direct_absorption_at_589_nm_per_μm": 6.9, "efficiency_of_an_ideal_solar_cell_0.5_μm_thick_by_direct_absorption_percent": 26.9}, "structure": {"cell": {"a": 7.255, "b": 4.188, "c": 10.815, "beta": 90.39}, "sites": [["Ga", "2a", 0, 0, 0], ["Ga", "2a", -0.0019, 0, 0.7757], ["H", "2a", 0.0329, 0, 0.4103], ["H", "2a", 0.9549, 0, 0.365], ["Po", "2a", 0.6636, 0, 0.6535], ["Po", "2a", 0.6679, 0, 0.1223]], "relaxed_in": "r²SCAN+rVV10", "starting_structure": "a guess, made by putting other elements into another crystal's structure, with its cell estimated from like compounds, by learned potentials and a fit to DFT's volumes"}, "ground_state": {"method": "r²SCAN+rVV10", "program": "dft", "energy_above_hull_meV_per_atom": 30, "magnetic_order": "none"}, "notes_on_the_results": {"notes": ["Spin–orbit coupling takes much of HSE06's gap, so this spectrum, which lacks it, may be far from the real one.", "Every transition is moved up by 0.30 eV, which makes the least direct gap 1.65 eV, as in HSE06. The band gap in HSE06 is 1.62 eV, and without phonons nothing is absorbed between the two.", "The transition across r²SCAN+rVV10's least direct gap, at Γ, is weak: its Kane energy 2|p|²/m is 0.87 eV, as a mean over polarisations. The first transition at that point whose mean Kane energy is 1 eV or more lies 0.06 eV higher.", "The polarisations' onsets lie close together: their spread, from where one reaches 1 per μm to where all do, is 0.05 eV.", "Up to 9 eV, the mean ε₂, smoothed by 0.1 eV, has peaks of 18 at 3.6 eV, 16 at 4.2 eV, 9.3 at 5.5 eV and 2.6 at 8.0 eV.", "Light of 589 nm lies above the direct gap, so the index there is the real part of a complex one, which we haven't tested and which can change fast with the wavelength. The mean index rises by 0.1763 from 656 to 486 nm, for an Abbe number of 13.0, which doesn't count, since the crystal absorbs at or near those wavelengths.", "Sunlight (AM1.5G) offers 24.7 mA/cm² above the band gap of 1.62 eV, of which a film 500 nm thick on a mirror, with no reflection at its front, absorbs 22.1. With only the radiative loss of a perfect absorber with that gap, a film's efficiency would be 26.9%.", "Spin–orbit coupling, which is left out, narrows the least direct gap by 0.71 eV, and may move the onsets by as much. The absorption at 589 nm could then be much stronger. A solar cell's efficiency could be far from this one."]}, "run_times": {"this_property": ["HSE06 single point with band energies (6 atoms, 98 k-points, bands at 6 k-points): 38 s on 16 vCPUs (Intel Xeon).", "r²SCAN+rVV10 single point with independent-particle optics, 2 runs (6 atoms, 120 k-points): 29 s (1 k-point for the optics, 10 empty bands) and 4.3 min (30 empty bands, k·p interpolation between the k-points) on 4 vCPUs (Intel Xeon).", "Together these used 29 vCPU-minutes."]}}